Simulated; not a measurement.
{"formula": "SnS2", "space_group": "R-3m", "property": "one free layer's structure and bands, and the energy to peel it off the crystal", "method": {"name": "r²SCAN+rVV10, with HSE06 for the gap that is marked so", "program": "dft", "known_error": "In our tests its exfoliation energies lay within the wide scatter of measurements for three crystals and 35% under the one measurement for a fourth, the gaps of 11 monolayers were on average a fifth narrower than tunnelling spectra give on a substrate (which itself narrows them), and the ionisation energies of three dichalcogenides were within 0.15 eV of the usual values on a substrate, so that with the narrow gaps their affinities came out 0.4 to 0.6 eV too large, while wide-gap BN's ionisation energy was 1.5 eV too small. Those tests were all without HSE06."}, "notes": ["The layer's other figures leave out spin–orbit coupling.", "The shortest contact between the crystal's layers is S–S.", "The layer was relaxed with about 14 Å of vacuum between its images, keeping its symmetry, and wasn't tested for distortions or unstable vibrations. Its cell is converged to about 0.3% by its stress, with any steps made between relaxations in fixed cells.", "The space group and the ground state are the bulk crystal's, as are the sizes of the errors in the later notes, though their warnings about the method hold for the layer too.", "The remaining notes are on the crystal's structure and ground state.", "A crystal with this formula and space group has been made, but this one began from another, predicted structure, and needn't have the same arrangement of atoms.", "The gap in r²SCAN+rVV10 is typically 20 to 30% too narrow, by our tests."], "caution": "Some of these results are doubtful; see the notes after them.", "structure": {"free_layer": {"layer_group_in_its_standard_setting": "p-3m1", "cell": {"a": 3.655, "b": 3.655, "gamma": 120.0}, "columns": ["element", "x", "y", "height_Å"], "atoms": [["Sn", 0.0, 0.0, 0.0], ["S", 0.3333, 0.6667, -1.466], ["S", 0.6667, 0.3333, 1.466]], "relaxed_in": "r²SCAN+rVV10"}, "bulk_crystal": {"cell": {"a": 3.661, "c": 35.928}, "sites": [["Sn", "6c", 0, 0, 0.0829], ["S", "6c", 0, 0, 0.2097], ["S", "6c", 0, 0, 0.3755]], "relaxed_in": "r²SCAN+rVV10", "starting_structure": "a calculated one from the Open Quantum Materials Database"}}, "values": {"exfoliation_energy_meV_per_Å2": 15.8, "exfoliation_energy_meV_per_atom": 61, "exfoliation_energy_from_a_better_stacking_meV_per_Å2": 16.0, "layer_band_gap_eV": 1.95, "layer_gap_is_direct": false, "layer_least_direct_gap_eV": 2.21, "layer_valence_top_at": "a point 0.3 of the way from Γ to M", "layer_conduction_bottom_at": "M", "layer_band_gap_hse06_eV": 2.46, "layer_band_gap_with_spin_orbit_eV": 1.95, "layer_ionisation_energy_eV": 7.11, "layer_electron_affinity_eV": 5.16, "layer_magnetic_order": "none", "layer_thickness_between_outermost_nuclei_Å": 2.93, "layer_strain_when_freed_percent": -0.2, "layer_spacing_in_the_crystal_Å": 5.99, "shortest_contact_between_layers_Å": 3.69}, "ground_state": {"method": "r²SCAN+rVV10", "program": "dft", "energy_above_hull_meV_per_atom": 0, "magnetic_order": "none"}, "notes_on_the_results": {"notes": ["By an estimate from runs of rigid layers, the crystal would gain 0.3 meV/Å² by sliding its layers to another stacking.", "Where the edges lie is less sure than the gap, since other valleys may come close.", "In HSE06, by the DFT code, at the same positions and without spin–orbit coupling, the layer's gap is 2.46 eV, indirect by 0.28 eV. The crystal's gap in HSE06 is 2.17 eV.", "In the DFT code's r²SCAN+rVV10, the layer's gap is 1.95 eV with spin–orbit coupling and 1.95 eV without."]}, "run_times": {"this_property": ["r²SCAN+rVV10 single point, 12 runs: from 4 s (3 atoms, 49 k-points, cell with vacuum) to 13 s (6 atoms, 147 k-points) on 4 vCPUs (AMD EPYC), summing to 98 s.", "r²SCAN+rVV10 relaxation in a fixed cell, 3 runs (3 atoms, 49 k-points, cell with vacuum): from 6 s (2 steps) to 8 s (4 steps) on 4 vCPUs (AMD EPYC), summing to 21 s.", "r²SCAN+rVV10 single point with band energies, 4 runs (3 atoms, 49 k-points, cell with vacuum): from 7 s (bands at 40 k-points) to 7 s (bands at 21 k-points) on 4 vCPUs (AMD EPYC), summing to 28 s.", "HSE06 single point with band energies, 2 runs: 12 s (3 atoms, 98 k-points, bands at 2 k-points, cell with vacuum) and 14 s (6 atoms, 100 k-points, bands at 3 k-points) on 16 vCPUs (AMD EPYC).", "r²SCAN+rVV10+SOC single point with band energies (3 atoms, 36 k-points, bands at 10 k-points, cell with vacuum): 9 s on 4 vCPUs (AMD EPYC).", "Together these used 17 vCPU-minutes."]}}